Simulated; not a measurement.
{"formula": "Cs3ZnI5", "space_group": "Pnma", "property": "relaxed structure and formation energy", "method": {"name": "r²SCAN+rVV10", "program": "our DFT code"}, "notes": ["A learned potential took the relaxation's first steps, and DFT finished it. No distortion of lower symmetry was looked for, except any that an order of spins or orbitals brings, so the crystal may be unstable against one.", "The values with spin–orbit coupling rest on a further run, with no atom moved. All the others leave it out. In our tests on six compounds, our DFT code and VASP differed by 0.01 eV per atom on average in the coupling's effect on the formation energy.", "The hull is built from a list of measured and predicted phases of these elements, in the same method. Most of those were relaxed by a learned potential and then loosely by DFT, which in a few left the potential's cell as it was.", "A label such as Cs1 counts that element's sites, in the structure's order.", "The formation energy is relative to bcc Cs, hcp Zn and solid I₂.", "The gap of a halide in r²SCAN+rVV10 is typically 25 to 35% too narrow, by our tests.", "With spin–orbit coupling a gap in r²SCAN+rVV10 is usually too narrow, so it needn't be nearer the real one than the gap without."], "caution": "Some of these results are doubtful; see the notes after them.", "values": {"formation_energy_eV_per_atom": -1.462, "energy_above_hull_meV_per_atom": 0, "cohesive_energy_eV_per_atom": 2.72, "band_gap_eV": 3.69, "gap_is_direct": true, "least_direct_gap_eV": 3.69, "density_g_per_cm3": 4.4, "volume_Å3_per_atom": 46.07, "magnetic_order": "none", "formation_energy_with_spin_orbit_eV_per_atom": -1.448, "band_gap_with_spin_orbit_eV": 3.44, "least_direct_gap_with_spin_orbit_eV": 3.44, "dimensions_of_bonding": 3, "is_polar": false, "nearest_neighbours_Å": {"Zn–I": 2.6, "Cs–I": 3.73}, "neighbours": {"Cs1": "8 I at 3.73 to 3.94 Å [CsI₈ triangular dodecahedron]", "Cs2": "9 I at 3.79 to 4.23 Å and 1 Zn at 4.12 Å", "Zn": "4 I (2 at 2.60, 1 at 2.61 and 1 at 2.62 Å) [ZnI₄ tetrahedron, angles 105 to 117°]", "I1, I3 and I4": "1 Zn at 2.60 to 2.62 Å and 5 Cs at 3.73 to 4.23 Å", "I2": "6 Cs (1 at 3.74, 2 at 3.79 and 3 at 3.94 Å)"}, "lowest_mixture_of_other_formulas": [{"formula": "Cs2ZnI4", "space_group": "P2_1/m", "share_of_atoms": 0.778, "formation_energy_eV_per_atom": -1.361, "structure_is_by_analogy": true}, {"formula": "CsI", "space_group": "Pm-3m", "share_of_atoms": 0.222, "formation_energy_eV_per_atom": -1.802, "structure_is_from": "the Materials Project"}], "energy_above_that_mixture_meV_per_atom": -2}, "measured": ["Measured at an unlisted temperature: a = 9.952 Å, b = 11.599 Å and c = 14.687 Å (Friese et al., Acta Crystallographica C, 1998; COD 2007955). The relaxed volume is 2.2% smaller. In the measured cell, the relaxed fractional coordinates put every atom within 0.06 Å of its measured place.", "The measured optical gap is 4.33 eV, from a Tauc plot, at an unstated temperature, by diffuse reflectance, on crystals, taken here to be of the form with space group Pnma (Babu et al., ACS Applied Materials & Interfaces, 2023).", "Measured: optical gap 4.33 eV (zero-dimensional halide with isolated ZnI4 tetrahedra, diffuse reflectance)."], "structure": {"cell": {"a": 9.877, "b": 11.583, "c": 14.497}, "sites": [["Cs", "4c", 0.0843, 0.25, 0.0478], ["Cs", "8d", 0.0774, 0.0123, 0.3269], ["Zn", "4c", 0.1865, 0.25, 0.6055], ["I", "4c", 0.1374, 0.25, 0.7824], ["I", "4c", 0.325, 0.25, 0.2642], ["I", "4c", 0.4638, 0.25, 0.9923], ["I", "8d", 0.1904, 0.5588, 0.0625]], "relaxed_in": "r²SCAN+rVV10", "before_relaxation": {"source": "a measured one from the Crystallography Open Database", "space_group": "Pnma", "cell": {"a": 9.952, "b": 11.599, "c": 14.687}, "sites": [["Cs", "4c", 0.0881, 0.25, 0.0472], ["Cs", "8d", 0.0814, 0.0156, 0.3278], ["Zn", "4c", 0.188, 0.25, 0.6066], ["I", "4c", 0.1368, 0.25, 0.7802], ["I", "4c", 0.3305, 0.25, 0.2637], ["I", "4c", 0.4654, 0.25, 0.9886], ["I", "8d", 0.1888, 0.5606, 0.0635]]}}, "notes_on_the_results": {"notes": ["Learned potentials relaxed some other structures of this formula and put them higher, and DFT didn't calculate them, so one may still be lower. The nearest is in space group I4/mcm, and is estimated to lie about 5 meV per atom higher.", "The relaxed crystal is itself among the listed phases, one from the Materials Project, and the Materials Project or the COD lists a sample in its space group.", "No moments survive from a start with parallel spins.", "The band gap is direct, at Γ.", "Its band edges weren't searched for again with spin–orbit coupling, so its gap with that may be too wide."], "on_the_method": {"known_error": "On compounds with a large volume per atom in our tests, it missed measured formation enthalpies by 0.06 eV per atom and volumes by 1.7% on average. Its competing phases and elements may have used any of our builds. Put on one zero, their energies agreed within 0.13 meV per atom in nine of ten, but about one magnetic run in fifty ended in another state."}}, "run_times": {"relaxation_and_ground_state": ["The learned potential PET-MAD, first guess at the structure, which DFT may not use (36 atoms): 14 s on 4 vCPUs (AMD EPYC).", "Our DFT code, r²SCAN+rVV10 single point (36 atoms, 8 k-points, spin-polarised): 22 s on 16 vCPUs (AMD EPYC).", "Our DFT code, r²SCAN+rVV10 single point (36 atoms, 4 k-points): 20 s on 4 vCPUs (AMD EPYC).", "Our DFT code, r²SCAN+rVV10 relaxation, 2 runs (36 atoms): 23 s (8 k-points, 5 steps) and 34 s (24 k-points, 2 steps) on 16 vCPUs (AMD EPYC).", "Our DFT code, r²SCAN+rVV10 single point with band energies, 2 runs (36 atoms, 8 k-points): 17 s (bands at 4 k-points) and 39 s (bands at 33 k-points) on 16 vCPUs (AMD EPYC).", "Our DFT code, r²SCAN+rVV10+SOC single point with band energies (36 atoms, 4 k-points, bands at 11 k-points): 92 s on 16 vCPUs (AMD EPYC).", "Together these used 63 vCPU-minutes."]}}